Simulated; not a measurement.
{"formula": "Cs3NaCr2O8", "space_group": "P-3m1", "property": "relaxed structure and formation energy", "method": {"name": "r²SCAN", "program": "dft", "known_error": "On oxides and halides in our tests, it missed measured formation enthalpies by 0.07 eV per atom and volumes by 1% on average. Its competing phases and elements may have used any of our builds. Put on one zero, their energies agreed within 0.13 meV per atom in nine of ten, but about one magnetic run in fifty ended in another state."}, "notes": ["A learned potential took the relaxation's first steps, and DFT finished it. No distortion of lower symmetry was looked for, except any that an order of spins or orbitals brings, so the crystal may be unstable against one.", "The hull is built from a list of measured and predicted phases of these elements, in the same method. Most of those were relaxed by a learned potential and then loosely by DFT, which in a few left the potential's cell as it was.", "In our tests the cohesive energies of 22 transition metals missed by 0.4 eV per atom on average, and a compound carries its elements' errors in proportion.", "A label such as Cs1 counts that element's sites, in the structure's order.", "The formation energy is relative to bcc Cs, bcc Na, antiferromagnetic bcc Cr and O₂ molecules.", "Our list of phases has no other structure of this formula, so none was compared.", "In a chromate or an alkali metal's vanadate, the gap in r²SCAN can be too wide, as four were by 15 to 23% in our tests."], "values": {"formation_energy_eV_per_atom": -2.138, "energy_above_hull_meV_per_atom": 4, "cohesive_energy_eV_per_atom": 4.48, "band_gap_eV": 3.33, "gap_is_direct": true, "least_direct_gap_eV": 3.33, "density_g_per_cm3": 4.06, "volume_Å3_per_atom": 19.1, "magnetic_order": "none", "dimensions_of_bonding": 3, "is_polar": false, "nearest_neighbours_Å": {"Cr–O": 1.62, "Na–O": 2.51, "Cs–O": 2.98}, "neighbours": {"Cs1": "12 O (6 at 3.25 and 6 at 3.58 Å)", "Cs2": "10 O (1 at 2.98, 6 at 3.09 and 3 at 3.34 Å)", "Na": "6 O at 2.51 Å [NaO₆ octahedron]", "Cr": "4 O (1 at 1.62 and 3 at 1.65 Å) [CrO₄ tetrahedron]", "O1": "1 Cr at 1.62 Å and 4 Cs (1 at 2.98 and 3 at 3.58 Å)", "O2": "1 Cr at 1.65 Å, 1 Na at 2.51 Å and 4 Cs (2 at 3.09, 1 at 3.25 and 1 at 3.34 Å)"}, "shortest_distances_of_other_pairs_Å": {"Cs–Cr": 3.52, "Cs–Na": 3.84}, "lowest_mixture_of_other_formulas": [{"formula": "Cs2CrO4", "space_group": "Pnma", "share_of_atoms": 0.75, "formation_energy_eV_per_atom": -2.168, "structure_is_from": "the Materials Project"}, {"formula": "Na2CrO4", "space_group": "Cmcm", "share_of_atoms": 0.25, "formation_energy_eV_per_atom": -2.063, "structure_is_from": "the Materials Project"}], "energy_above_that_mixture_meV_per_atom": 4}, "structure": {"cell": {"a": 6.166, "c": 8.122}, "sites": [["Cs", "1a", 0, 0, 0], ["Cs", "2d", "1/3", "2/3", 0.3218], ["Na", "1b", 0, 0, 0.5], ["Cr", "2d", "1/3", "2/3", 0.7551], ["O", "2d", "1/3", "2/3", 0.9549], ["O", "6i", 0.1878, 0.8122, 0.6858]], "relaxed_in": "r²SCAN", "before_relaxation": {"source": "a calculated one, made by putting other elements into a structure from the Materials Project or the Crystallography Open Database and relaxing it with the learned potential PET-OMat", "space_group": "P-3m1", "cell": {"a": 6.298, "c": 8.237}, "sites": [["Cs", "1a", 0, 0, 0], ["Cs", "2d", "1/3", "2/3", 0.3168], ["Na", "1b", 0, 0, 0.5], ["Cr", "2d", "1/3", "2/3", 0.7529], ["O", "2d", "1/3", "2/3", 0.9522], ["O", "6i", 0.189, 0.811, 0.6844]]}}, "notes_on_the_results": {"notes": ["Through its 6 O, Na shares corners with 6 Cr. Through its 4 O, Cr shares corners with 3 Na. That count leaves out Cs.", "No moments survive from a start with parallel spins.", "The band gap is direct, at K."]}, "run_times": {"relaxation_and_ground_state": ["The learned potential PET-OMat, first guess at the structure, which DFT may not use (14 atoms): 8 s on 4 vCPUs (AMD EPYC).", "r²SCAN single point (14 atoms, 36 k-points, spin-polarised): 15 s on 4 vCPUs (Intel Xeon Platinum 8488C).", "r²SCAN single point (14 atoms, 144 k-points): 3 s on 16 vCPUs (AMD EPYC).", "r²SCAN relaxation (14 atoms, 36 k-points, 6 steps): 9 s on 4 vCPUs (Intel Xeon Platinum 8488C).", "r²SCAN single point with band energies (14 atoms, 36 k-points, bands at 47 k-points): 4 s on 16 vCPUs (AMD EPYC).", "r²SCAN single point with band energies (14 atoms, 36 k-points, bands at 11 k-points): 10 s on 4 vCPUs (Intel Xeon Platinum 8488C).", "Together these used 4.7 vCPU-minutes."]}}